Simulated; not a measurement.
{"formula": "LiSr3As2H", "space_group": "Pnma", "property": "large polarons", "method": {"name": "r²SCAN, by Fröhlich's model and Feynman's solution of it, from the band masses, the Born charges and the vibrations at Γ", "program": "dft", "known_error": "In our tests on six simple semiconductors and halides, the electrons' coupling lay within 20% of the value that follows from measurements in five (listed by Devreese, arXiv:cond-mat/0004497) and was half of it in CuCl (whose measured phonon we took from memory), and holes, edges of d or f bands and compounds of Pb, Bi or Po weren't tested."}, "notes": ["Spin–orbit coupling is left out. Where an edge is made of the levels of As, other than s levels, it can change that carrier's mass severalfold, and the other values change with the mass.", "Masses are in electron masses, at the polar phonons' energy from each band edge, and α is the Fröhlich coupling. The model leaves out short-range forces, which can trap a carrier whatever its α.", "Here k is in the reciprocal vectors of the cell that is given.", "The remaining notes are on the crystal's structure and ground state.", "The gap in r²SCAN is typically 20 to 30% too narrow, by our tests."], "structure": {"cell": {"a": 12.055, "b": 4.473, "c": 12.619}, "sites": [["Li", "4c", 0.1349, 0.25, 0.1431], ["Sr", "4c", 0.0624, 0.25, 0.3787], ["Sr", "4c", 0.2055, 0.25, 0.702], ["Sr", "4c", 0.3687, 0.25, 0.4399], ["As", "4c", 0.3127, 0.25, 0.0153], ["As", "4c", 0.4751, 0.25, 0.6759], ["H", "4c", 0.2385, 0.25, 0.2763]], "relaxed_in": "r²SCAN", "starting_structure": "a calculated one from the Materials Project"}, "values": {"electron_frohlich_coupling": 1.94, "electron_polaron_binding_meV": 59, "electron_polaron_mass_m_e": null, "hole_frohlich_coupling": null, "hole_polaron_binding_meV": null, "hole_polaron_mass_m_e": null, "mean_longitudinal_polar_phonon_meV": 30}, "ground_state": {"method": "r²SCAN", "program": "dft", "energy_above_hull_meV_per_atom": 0, "magnetic_order": "none"}, "notes_on_the_results": {"notes": ["ε∞ is 6.82 and ε₀ is 15.9, and 1/ε∞ − 1/ε₀, as a mean over directions, is 0.0835. The longitudinal polar modes that screen most lie between 21 and 107 meV. One mean stands for them only roughly.", "Electrons, at the zone-boundary point k = (0, 0.5, 0.5): the conductivity mass is 0.87, and α uses ⟨√m⟩² = 1.1, over 2 bands. Summed over the polar modes, α is 1.94, and with a mean phonon of 30 meV the length √(ħ/2mω) is 11.1 Å. The polaron is bound by 58.9 meV, and its mass is 1.4. With the band's anisotropy, the coupling adds to the polaron's mass, to first order, as α = 2.54 would in a round band. The bands' mixing, which is left out, would make the polaron heavier. By direction and band, the masses run from about 0.54 to 7.9 or more, so one mass stands for them only roughly. The band is no ellipsoid, and by a rough estimate its warping could change the polaron's mass by over a fifth. So the polaron's mass counts as no value.", "Holes, at a point near k = (0.31, 0, 0): the conductivity mass is 0.79, and α uses ⟨√m⟩² = 2.0. Summed over the polar modes, α is 2.71, and with a mean phonon of 30 meV the length √(ħ/2mω) is 7.9 Å. The polaron is bound by 83.9 meV, and its mass is 2.9. With the band's anisotropy, the coupling adds to the polaron's mass, to first order, as α = 5.60 would in a round band. By direction and band, the masses run from about 0.27 to 35 or more, so one mass stands for them only roughly. The polaron's mass is unsure, since at so strong a coupling it rises steeply with any error in α, and the carrier may trap itself. None of these numbers for the holes counts as a value, since in some directions their band turns back short of the energy at which its mass is fitted, so that the fitted masses jump from one direction to the next.", "Each band within 0.12 eV of an edge is calculated out to 0.4 Å⁻¹ from it, and interpolated smoothly between the calculated directions. The conductivity mass is from the carriers' mean squared speed in those bands, by Boltzmann's weights. Their kT is set to two fifths of the phonons' energy, so that a parabolic band's current would be carried at that energy.", "For the coupling and the range of masses, a band is taken as a parabola in each direction, which understates α and the polaron's mass where it flattens further out. Where it doesn't reach the phonons' energy, the parabola is fitted where it comes nearest to that, and is rough. In the coupling, a split-off band counts by its Boltzmann factor at 300 K, or is left out if it's over 0.04 eV away and flat in some direction. A polaron's mass is the conductivity mass times the factor that Feynman's whole solution gives for the ellipsoid that best fits its band."]}, "run_times": {"this_property": ["r²SCAN DFPT Γ-point phonons, permittivity and Born charges with their ground state (28 atoms, 24 k-points, further k-points of its own for the field's response): 4.3 min on 16 vCPUs (Intel Xeon).", "r²SCAN single point with band energies, 2 runs (28 atoms, 12 k-points): 48 s (bands at 56 k-points) and 49 s (bands at 99 k-points) on 16 vCPUs (Intel Xeon).", "r²SCAN single point with band energies, 2 runs (28 atoms, 12 k-points): 28 s (bands at 1 k-point) and 33 s (bands at 7 k-points) on 4 vCPUs (Intel Xeon).", "r²SCAN single point with band energies (28 atoms, 12 k-points, bands at 169 k-points): 86 s on 16 vCPUs (Intel Xeon).", "Together these used 2.0 vCPU-hours."]}}